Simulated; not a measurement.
{"series": "Trapped holes in amorphous In–Zn oxide (In:Zn = 1:3)", "what_changes": "the site", "about": "These values are gathered from the members' own records, and the series may have further members that aren't given here. A pair of members is compared in the methods that have both. The methods disagree on it if two put it in opposite orders, each by more than any stated margin, and it's otherwise too close to tell if one is within that margin. Signs are counted likewise. A percentage is null where the mean size is within the margin. Agreement between methods doesn't show that they're right.", "quantities": [{"quantity": "the level (+2/0) from the conduction edge, in eV", "methods_and_checks": ["Plane-wave PAW DFT in our DFT code, in periodic amorphous cells of about 72 metal atoms that a learned potential quenched and r²SCAN relaxed. r²SCAN found the structures, and the hybrids are single points there. DD-PBE0 has 1/ε∞ of exact exchange, and HISS is a double range-separated hybrid. Each site is an O that was chosen for having the largest share of its cell's highest filled level in r²SCAN. \"HSE06, relaxed\" is no single point, but has each structure converged again in HSE06. At each charge DFT relaxed starting structures about the site. Where a first round of those gave a form of the wanted sort, with an even number of electrons, a learned potential proposed more. The lowest form of that sort was taken, which needn't be the lowest in the cell. Where hops were searched, it then settled, step by step, into any lower minimum that it reaches with its charge kept, either over less than 0.2 eV or, if that minimum is no hop away, by a way no higher than its lowest hop. The film wasn't annealed about it. No atom comes or goes, and charge 0 is the perfect film. At +2 two O are bonded, as a peroxide. The first starts lay within about 3.5 Å of the chosen O, and were followed wherever they relaxed to. At +1 one hole is trapped, within 4.2 Å of the chosen O, and may lie on other atoms. A single hole counts as trapped if two atoms have at least 0.45 of its spin in r²SCAN, by Hirshfeld's moments. r²SCAN tends to spread a hole, and to distort the film too little about it. It may find none where a hybrid would, and the hybrids' single points may bind one too weakly. That, or a missed form, would make the correlation energy U too low. So a hole was also relaxed in HSE06 directly, with the metals pushed back from one O near the defect, and the spin set there. It began from r²SCAN's lowest minimum, or from the form with no hole, and r²SCAN's starts may include its result. In \"HSE06, relaxed\", levels and comparisons between sites take the lower of the two forms, unless that hole went over 4.2 Å away. Where it's over 0.1 eV the lower, those comparisons leave out the other methods' values that involve this charge, as a film's means always do. They leave out those values in every method where HSE06's hole didn't stay at the defect, and r²SCAN's lies over 0.2 eV above one that spread or went elsewhere. A formation energy has the Fermi level at the same method's conduction edge and has Kumagai and Oba's correction for a charge's images. A level (q/q′) is the Fermi level at which those charges' lowest forms tie. Unless they say otherwise, levels are counted from the same method's conduction edge in the perfect cell, with its atoms at rest, so a positive one is in the band. The valence edge is that cell's highest filled level, and a level under it means that the holes would rather be in the band. Two charges' forms may lie at different places, and what is calculated from both then includes the energy of that move. A site that has no such form, as one that traps nothing, has no value. At 30 sites of ten such defects in three compositions, r²SCAN's search was repeated with up to twice the starts and other random shakes. Of their 55 forms, 51 kept their energy within 0.05 eV. The other four differed by 0.3 to 0.5 eV (20 to 35% of r²SCAN's mean gap), two each way, so a search can miss a lower form. In cells four times as large, relaxed again in r²SCAN at the lower cutoff and with no new search, 55 formation energies moved by 0.13 eV, and 39 levels by 0.12 (root mean squares; both about 9% of that gap). Those of charged added O, of two holes and of two trapped electrons moved by up to 0.5. One lone hole spread further there. At the same structures, 16 r²SCAN levels differed in VASP by 0.04 eV, and 47 formation energies by 0.08 (root mean squares; 3 and 6% of that gap). From each method's conduction edge, 27 two-electron levels of added O, and of N, F or Cl in an O's place, lay on average 0.60 eV higher in r²SCAN than in the RPA with G₀W₀'s edge, and 0.42 higher in HSE06 (20 and 14% of G₀W₀'s gap). DD-PBE0's and HISS's differed from the RPA's by 2 and 4% of it (root mean squares). No energy or level of this defect in an amorphous film was compared with a measurement, so those and their trends with composition are unchecked. We found no sound measured energy of a peroxide of In, Ga or Zn. In crystals, the enthalpies of making Li₂O₂, SrO₂ and BaO₂ from their metals' oxides and O₂ were compared with measured ones, at 298 K and with r²SCAN's harmonic modes. HSE06's were too high by 0.29 eV for each added O (a root mean square; 49% of their size), which misses our bar of 0.2 eV, DD-PBE0's by 49%, HISS's by 41% and r²SCAN's by 27%. HSE06's changes between metals were off by 17% of the measured changes, within our bar of 50%. In crystalline β-Ga₂O₃ a spin resonance is put down to a hole that traps itself on one O, though that is disputed. r²SCAN's search found none there, which is a miss. HSE06's direct relaxation was added after that, and so doesn't count, but traps one, with its level 0.14 eV (3% of the gap) over the valence edge. HSE06's gap of amorphous InGaZnO₄ is 21% under measured ones, and DD-PBE0's and HISS's are 8 to 9% over."], "members": [{"member": "cell 1, site 142", "r²SCAN": -1.27, "HSE06": -1.46, "DD-PBE0": -1.78, "HISS": -1.93, "HSE06, relaxed": -1.45}, {"member": "cell 2, site 139", "r²SCAN": -1.23, "HSE06": -1.42, "DD-PBE0": -1.73, "HISS": -1.89, "HSE06, relaxed": -1.43}, {"member": "cell 3, site 84", "r²SCAN": -0.97, "HSE06": -1.14, "DD-PBE0": -1.45, "HISS": -1.57, "HSE06, relaxed": -1.16}, {"member": "cell 4, site 127", "r²SCAN": -1.11, "HSE06": -1.31, "DD-PBE0": -1.62, "HISS": -1.76, "HSE06, relaxed": -1.34}, {"member": "cell 5, site 114", "r²SCAN": -1.33, "HSE06": -1.54, "DD-PBE0": -1.85, "HISS": -1.95, "HSE06, relaxed": -1.54}, {"member": "cell 6, site 82", "r²SCAN": -1.04, "HSE06": -1.25, "DD-PBE0": -1.56, "HISS": -1.74, "HSE06, relaxed": -1.26}, {"member": "cell 7, site 120", "r²SCAN": -0.62, "HSE06": -0.79, "DD-PBE0": -1.1, "HISS": -1.18, "HSE06, relaxed": -0.82}], "agreement": {"margin": 0.05, "all methods": {"on_each_member's_sign": {"agree": 7, "disagree": 0}, "on_each_pair's_order": {"agree": 18, "disagree": 0, "too_close_to_tell": 3}}, "HSE06 against r²SCAN": {"on_each_member's_sign": {"agree": 7, "disagree": 0}, "on_each_pair's_order": {"agree": 20, "disagree": 0, "too_close_to_tell": 1}, "mean_difference": -0.191, "mean_absolute_difference_as_percent_of_the_mean_size": 17.7, "mean_absolute_difference_in_changes_between_members_as_percent_of_their_mean_size": 7.2}, "DD-PBE0 against r²SCAN": {"on_each_member's_sign": {"agree": 7, "disagree": 0}, "on_each_pair's_order": {"agree": 20, "disagree": 0, "too_close_to_tell": 1}, "mean_difference": -0.503, "mean_absolute_difference_as_percent_of_the_mean_size": 46.5, "mean_absolute_difference_in_changes_between_members_as_percent_of_their_mean_size": 7.2}, "HISS against r²SCAN": {"on_each_member's_sign": {"agree": 7, "disagree": 0}, "on_each_pair's_order": {"agree": 18, "disagree": 0, "too_close_to_tell": 3}, "mean_difference": -0.636, "mean_absolute_difference_as_percent_of_the_mean_size": 58.8, "mean_absolute_difference_in_changes_between_members_as_percent_of_their_mean_size": 19.9}, "HSE06, relaxed against r²SCAN": {"on_each_member's_sign": {"agree": 7, "disagree": 0}, "on_each_pair's_order": {"agree": 20, "disagree": 0, "too_close_to_tell": 1}, "mean_difference": -0.204, "mean_absolute_difference_as_percent_of_the_mean_size": 18.9, "mean_absolute_difference_in_changes_between_members_as_percent_of_their_mean_size": 7.5}}}, {"quantity": "the level (+2/+1) from the conduction edge, in eV", "methods_and_checks": ["Plane-wave PAW DFT in our DFT code, in periodic amorphous cells of about 72 metal atoms that a learned potential quenched and r²SCAN relaxed. r²SCAN found the structures, and the hybrids are single points there. DD-PBE0 has 1/ε∞ of exact exchange, and HISS is a double range-separated hybrid. Each site is an O that was chosen for having the largest share of its cell's highest filled level in r²SCAN. \"HSE06, relaxed\" is no single point, but has each structure converged again in HSE06. At each charge DFT relaxed starting structures about the site. Where a first round of those gave a form of the wanted sort, with an even number of electrons, a learned potential proposed more. The lowest form of that sort was taken, which needn't be the lowest in the cell. Where hops were searched, it then settled, step by step, into any lower minimum that it reaches with its charge kept, either over less than 0.2 eV or, if that minimum is no hop away, by a way no higher than its lowest hop. The film wasn't annealed about it. No atom comes or goes, and charge 0 is the perfect film. At +2 two O are bonded, as a peroxide. The first starts lay within about 3.5 Å of the chosen O, and were followed wherever they relaxed to. At +1 one hole is trapped, within 4.2 Å of the chosen O, and may lie on other atoms. A single hole counts as trapped if two atoms have at least 0.45 of its spin in r²SCAN, by Hirshfeld's moments. r²SCAN tends to spread a hole, and to distort the film too little about it. It may find none where a hybrid would, and the hybrids' single points may bind one too weakly. That, or a missed form, would make the correlation energy U too low. So a hole was also relaxed in HSE06 directly, with the metals pushed back from one O near the defect, and the spin set there. It began from r²SCAN's lowest minimum, or from the form with no hole, and r²SCAN's starts may include its result. In \"HSE06, relaxed\", levels and comparisons between sites take the lower of the two forms, unless that hole went over 4.2 Å away. Where it's over 0.1 eV the lower, those comparisons leave out the other methods' values that involve this charge, as a film's means always do. They leave out those values in every method where HSE06's hole didn't stay at the defect, and r²SCAN's lies over 0.2 eV above one that spread or went elsewhere. A formation energy has the Fermi level at the same method's conduction edge and has Kumagai and Oba's correction for a charge's images. A level (q/q′) is the Fermi level at which those charges' lowest forms tie. Unless they say otherwise, levels are counted from the same method's conduction edge in the perfect cell, with its atoms at rest, so a positive one is in the band. The valence edge is that cell's highest filled level, and a level under it means that the holes would rather be in the band. Two charges' forms may lie at different places, and what is calculated from both then includes the energy of that move. A site that has no such form, as one that traps nothing, has no value. At 30 sites of ten such defects in three compositions, r²SCAN's search was repeated with up to twice the starts and other random shakes. Of their 55 forms, 51 kept their energy within 0.05 eV. The other four differed by 0.3 to 0.5 eV (20 to 35% of r²SCAN's mean gap), two each way, so a search can miss a lower form. In cells four times as large, relaxed again in r²SCAN at the lower cutoff and with no new search, 55 formation energies moved by 0.13 eV, and 39 levels by 0.12 (root mean squares; both about 9% of that gap). Those of charged added O, of two holes and of two trapped electrons moved by up to 0.5. One lone hole spread further there. At the same structures, 16 r²SCAN levels differed in VASP by 0.04 eV, and 47 formation energies by 0.08 (root mean squares; 3 and 6% of that gap). From each method's conduction edge, 27 two-electron levels of added O, and of N, F or Cl in an O's place, lay on average 0.60 eV higher in r²SCAN than in the RPA with G₀W₀'s edge, and 0.42 higher in HSE06 (20 and 14% of G₀W₀'s gap). DD-PBE0's and HISS's differed from the RPA's by 2 and 4% of it (root mean squares). No energy or level of this defect in an amorphous film was compared with a measurement, so those and their trends with composition are unchecked. We found no sound measured energy of a peroxide of In, Ga or Zn. In crystals, the enthalpies of making Li₂O₂, SrO₂ and BaO₂ from their metals' oxides and O₂ were compared with measured ones, at 298 K and with r²SCAN's harmonic modes. HSE06's were too high by 0.29 eV for each added O (a root mean square; 49% of their size), which misses our bar of 0.2 eV, DD-PBE0's by 49%, HISS's by 41% and r²SCAN's by 27%. HSE06's changes between metals were off by 17% of the measured changes, within our bar of 50%. In crystalline β-Ga₂O₃ a spin resonance is put down to a hole that traps itself on one O, though that is disputed. r²SCAN's search found none there, which is a miss. HSE06's direct relaxation was added after that, and so doesn't count, but traps one, with its level 0.14 eV (3% of the gap) over the valence edge. HSE06's gap of amorphous InGaZnO₄ is 21% under measured ones, and DD-PBE0's and HISS's are 8 to 9% over."], "members": [{"member": "cell 1, site 142", "note": "Its charges' forms lie 3.0 Å apart.", "HSE06, relaxed": -1.22}, {"member": "cell 2, site 139", "HSE06, relaxed": -1.17}, {"member": "cell 3, site 84", "r²SCAN": -0.98, "HSE06": -0.75, "DD-PBE0": -1.05, "HISS": -1.14, "HSE06, relaxed": -0.98}, {"member": "cell 4, site 127", "r²SCAN": -1.1, "HSE06": -0.9, "DD-PBE0": -1.2, "HISS": -1.14, "HSE06, relaxed": -1.05}, {"member": "cell 5, site 114", "note": "Its charges' forms lie 4.3 Å apart.", "HSE06, relaxed": -1.08}, {"member": "cell 6, site 82", "r²SCAN": -0.83, "HSE06": -0.84, "DD-PBE0": -1.16, "HISS": -1.37, "HSE06, relaxed": -0.85}, {"member": "cell 7, site 120", "r²SCAN": -0.6, "HSE06": -0.53, "DD-PBE0": -0.83, "HISS": -0.87, "HSE06, relaxed": -0.59}], "agreement": {"margin": 0.05, "all methods": {"on_each_member's_sign": {"agree": 4, "disagree": 0}, "on_each_pair's_order": {"agree": 3, "disagree": 2, "too_close_to_tell": 1}}, "r²SCAN against HSE06, relaxed": {"on_each_member's_sign": {"agree": 4, "disagree": 0}, "on_each_pair's_order": {"agree": 6, "disagree": 0}, "mean_difference": -0.01, "mean_absolute_difference_as_percent_of_the_mean_size": 2.3, "mean_absolute_difference_in_changes_between_members_as_percent_of_their_mean_size": 14.6}, "HSE06 against HSE06, relaxed": {"on_each_member's_sign": {"agree": 4, "disagree": 0}, "on_each_pair's_order": {"agree": 5, "disagree": 1}, "mean_difference": 0.112, "mean_absolute_difference_as_percent_of_the_mean_size": 13.0, "mean_absolute_difference_in_changes_between_members_as_percent_of_their_mean_size": 49.7}, "DD-PBE0 against HSE06, relaxed": {"on_each_member's_sign": {"agree": 4, "disagree": 0}, "on_each_pair's_order": {"agree": 4, "disagree": 1, "too_close_to_tell": 1}, "mean_difference": -0.192, "mean_absolute_difference_as_percent_of_the_mean_size": 22.2, "mean_absolute_difference_in_changes_between_members_as_percent_of_their_mean_size": 53.6}, "HISS against HSE06, relaxed": {"on_each_member's_sign": {"agree": 4, "disagree": 0}, "on_each_pair's_order": {"agree": 3, "disagree": 2, "too_close_to_tell": 1}, "mean_difference": -0.262, "mean_absolute_difference_as_percent_of_the_mean_size": 30.3, "mean_absolute_difference_in_changes_between_members_as_percent_of_their_mean_size": 93.4}}}, {"quantity": "the level (+1/0) from the conduction edge, in eV", "methods_and_checks": ["Plane-wave PAW DFT in our DFT code, in periodic amorphous cells of about 72 metal atoms that a learned potential quenched and r²SCAN relaxed. r²SCAN found the structures, and the hybrids are single points there. DD-PBE0 has 1/ε∞ of exact exchange, and HISS is a double range-separated hybrid. Each site is an O that was chosen for having the largest share of its cell's highest filled level in r²SCAN. \"HSE06, relaxed\" is no single point, but has each structure converged again in HSE06. At each charge DFT relaxed starting structures about the site. Where a first round of those gave a form of the wanted sort, with an even number of electrons, a learned potential proposed more. The lowest form of that sort was taken, which needn't be the lowest in the cell. Where hops were searched, it then settled, step by step, into any lower minimum that it reaches with its charge kept, either over less than 0.2 eV or, if that minimum is no hop away, by a way no higher than its lowest hop. The film wasn't annealed about it. No atom comes or goes, and charge 0 is the perfect film. At +2 two O are bonded, as a peroxide. The first starts lay within about 3.5 Å of the chosen O, and were followed wherever they relaxed to. At +1 one hole is trapped, within 4.2 Å of the chosen O, and may lie on other atoms. A single hole counts as trapped if two atoms have at least 0.45 of its spin in r²SCAN, by Hirshfeld's moments. r²SCAN tends to spread a hole, and to distort the film too little about it. It may find none where a hybrid would, and the hybrids' single points may bind one too weakly. That, or a missed form, would make the correlation energy U too low. So a hole was also relaxed in HSE06 directly, with the metals pushed back from one O near the defect, and the spin set there. It began from r²SCAN's lowest minimum, or from the form with no hole, and r²SCAN's starts may include its result. In \"HSE06, relaxed\", levels and comparisons between sites take the lower of the two forms, unless that hole went over 4.2 Å away. Where it's over 0.1 eV the lower, those comparisons leave out the other methods' values that involve this charge, as a film's means always do. They leave out those values in every method where HSE06's hole didn't stay at the defect, and r²SCAN's lies over 0.2 eV above one that spread or went elsewhere. A formation energy has the Fermi level at the same method's conduction edge and has Kumagai and Oba's correction for a charge's images. A level (q/q′) is the Fermi level at which those charges' lowest forms tie. Unless they say otherwise, levels are counted from the same method's conduction edge in the perfect cell, with its atoms at rest, so a positive one is in the band. The valence edge is that cell's highest filled level, and a level under it means that the holes would rather be in the band. Two charges' forms may lie at different places, and what is calculated from both then includes the energy of that move. A site that has no such form, as one that traps nothing, has no value. At 30 sites of ten such defects in three compositions, r²SCAN's search was repeated with up to twice the starts and other random shakes. Of their 55 forms, 51 kept their energy within 0.05 eV. The other four differed by 0.3 to 0.5 eV (20 to 35% of r²SCAN's mean gap), two each way, so a search can miss a lower form. In cells four times as large, relaxed again in r²SCAN at the lower cutoff and with no new search, 55 formation energies moved by 0.13 eV, and 39 levels by 0.12 (root mean squares; both about 9% of that gap). Those of charged added O, of two holes and of two trapped electrons moved by up to 0.5. One lone hole spread further there. At the same structures, 16 r²SCAN levels differed in VASP by 0.04 eV, and 47 formation energies by 0.08 (root mean squares; 3 and 6% of that gap). From each method's conduction edge, 27 two-electron levels of added O, and of N, F or Cl in an O's place, lay on average 0.60 eV higher in r²SCAN than in the RPA with G₀W₀'s edge, and 0.42 higher in HSE06 (20 and 14% of G₀W₀'s gap). DD-PBE0's and HISS's differed from the RPA's by 2 and 4% of it (root mean squares). No energy or level of this defect in an amorphous film was compared with a measurement, so those and their trends with composition are unchecked. We found no sound measured energy of a peroxide of In, Ga or Zn. In crystals, the enthalpies of making Li₂O₂, SrO₂ and BaO₂ from their metals' oxides and O₂ were compared with measured ones, at 298 K and with r²SCAN's harmonic modes. HSE06's were too high by 0.29 eV for each added O (a root mean square; 49% of their size), which misses our bar of 0.2 eV, DD-PBE0's by 49%, HISS's by 41% and r²SCAN's by 27%. HSE06's changes between metals were off by 17% of the measured changes, within our bar of 50%. In crystalline β-Ga₂O₃ a spin resonance is put down to a hole that traps itself on one O, though that is disputed. r²SCAN's search found none there, which is a miss. HSE06's direct relaxation was added after that, and so doesn't count, but traps one, with its level 0.14 eV (3% of the gap) over the valence edge. HSE06's gap of amorphous InGaZnO₄ is 21% under measured ones, and DD-PBE0's and HISS's are 8 to 9% over."], "members": [{"member": "cell 1, site 142", "HSE06, relaxed": -1.68}, {"member": "cell 2, site 139", "HSE06, relaxed": -1.68}, {"member": "cell 3, site 84", "r²SCAN": -0.97, "HSE06": -1.53, "DD-PBE0": -1.86, "HISS": -2.0, "HSE06, relaxed": -1.35}, {"member": "cell 4, site 127", "r²SCAN": -1.11, "HSE06": -1.72, "DD-PBE0": -2.05, "HISS": -2.38, "HSE06, relaxed": -1.62}, {"member": "cell 5, site 114", "HSE06, relaxed": -2.01}, {"member": "cell 6, site 82", "r²SCAN": -1.26, "HSE06": -1.65, "DD-PBE0": -1.96, "HISS": -2.12, "HSE06, relaxed": -1.66}, {"member": "cell 7, site 120", "r²SCAN": -0.64, "HSE06": -1.06, "DD-PBE0": -1.37, "HISS": -1.48, "HSE06, relaxed": -1.06}], "agreement": {"margin": 0.05, "all methods": {"on_each_member's_sign": {"agree": 4, "disagree": 0}, "on_each_pair's_order": {"agree": 5, "disagree": 1}}, "r²SCAN against HSE06, relaxed": {"on_each_member's_sign": {"agree": 4, "disagree": 0}, "on_each_pair's_order": {"agree": 5, "disagree": 0, "too_close_to_tell": 1}, "mean_difference": 0.427, "mean_absolute_difference_as_percent_of_the_mean_size": 30.1, "mean_absolute_difference_in_changes_between_members_as_percent_of_their_mean_size": 19.8}, "HSE06 against HSE06, relaxed": {"on_each_member's_sign": {"agree": 4, "disagree": 0}, "on_each_pair's_order": {"agree": 5, "disagree": 0, "too_close_to_tell": 1}, "mean_difference": -0.0675, "mean_absolute_difference_as_percent_of_the_mean_size": 5.1, "mean_absolute_difference_in_changes_between_members_as_percent_of_their_mean_size": 32.4}, "DD-PBE0 against HSE06, relaxed": {"on_each_member's_sign": {"agree": 4, "disagree": 0}, "on_each_pair's_order": {"agree": 5, "disagree": 0, "too_close_to_tell": 1}, "mean_difference": -0.387, "mean_absolute_difference_as_percent_of_the_mean_size": 27.2, "mean_absolute_difference_in_changes_between_members_as_percent_of_their_mean_size": 36.2}, "HISS against HSE06, relaxed": {"on_each_member's_sign": {"agree": 4, "disagree": 0}, "on_each_pair's_order": {"agree": 5, "disagree": 0, "too_close_to_tell": 1}, "mean_difference": -0.573, "mean_absolute_difference_as_percent_of_the_mean_size": 40.2, "mean_absolute_difference_in_changes_between_members_as_percent_of_their_mean_size": 58.5}}}, {"quantity": "the level (+2/0) over the valence edge, in eV", "methods_and_checks": ["Plane-wave PAW DFT in our DFT code, in periodic amorphous cells of about 72 metal atoms that a learned potential quenched and r²SCAN relaxed. r²SCAN found the structures, and the hybrids are single points there. DD-PBE0 has 1/ε∞ of exact exchange, and HISS is a double range-separated hybrid. Each site is an O that was chosen for having the largest share of its cell's highest filled level in r²SCAN. \"HSE06, relaxed\" is no single point, but has each structure converged again in HSE06. At each charge DFT relaxed starting structures about the site. Where a first round of those gave a form of the wanted sort, with an even number of electrons, a learned potential proposed more. The lowest form of that sort was taken, which needn't be the lowest in the cell. Where hops were searched, it then settled, step by step, into any lower minimum that it reaches with its charge kept, either over less than 0.2 eV or, if that minimum is no hop away, by a way no higher than its lowest hop. The film wasn't annealed about it. No atom comes or goes, and charge 0 is the perfect film. At +2 two O are bonded, as a peroxide. The first starts lay within about 3.5 Å of the chosen O, and were followed wherever they relaxed to. At +1 one hole is trapped, within 4.2 Å of the chosen O, and may lie on other atoms. A single hole counts as trapped if two atoms have at least 0.45 of its spin in r²SCAN, by Hirshfeld's moments. r²SCAN tends to spread a hole, and to distort the film too little about it. It may find none where a hybrid would, and the hybrids' single points may bind one too weakly. That, or a missed form, would make the correlation energy U too low. So a hole was also relaxed in HSE06 directly, with the metals pushed back from one O near the defect, and the spin set there. It began from r²SCAN's lowest minimum, or from the form with no hole, and r²SCAN's starts may include its result. In \"HSE06, relaxed\", levels and comparisons between sites take the lower of the two forms, unless that hole went over 4.2 Å away. Where it's over 0.1 eV the lower, those comparisons leave out the other methods' values that involve this charge, as a film's means always do. They leave out those values in every method where HSE06's hole didn't stay at the defect, and r²SCAN's lies over 0.2 eV above one that spread or went elsewhere. A formation energy has the Fermi level at the same method's conduction edge and has Kumagai and Oba's correction for a charge's images. A level (q/q′) is the Fermi level at which those charges' lowest forms tie. Unless they say otherwise, levels are counted from the same method's conduction edge in the perfect cell, with its atoms at rest, so a positive one is in the band. The valence edge is that cell's highest filled level, and a level under it means that the holes would rather be in the band. Two charges' forms may lie at different places, and what is calculated from both then includes the energy of that move. A site that has no such form, as one that traps nothing, has no value. At 30 sites of ten such defects in three compositions, r²SCAN's search was repeated with up to twice the starts and other random shakes. Of their 55 forms, 51 kept their energy within 0.05 eV. The other four differed by 0.3 to 0.5 eV (20 to 35% of r²SCAN's mean gap), two each way, so a search can miss a lower form. In cells four times as large, relaxed again in r²SCAN at the lower cutoff and with no new search, 55 formation energies moved by 0.13 eV, and 39 levels by 0.12 (root mean squares; both about 9% of that gap). Those of charged added O, of two holes and of two trapped electrons moved by up to 0.5. One lone hole spread further there. At the same structures, 16 r²SCAN levels differed in VASP by 0.04 eV, and 47 formation energies by 0.08 (root mean squares; 3 and 6% of that gap). From each method's conduction edge, 27 two-electron levels of added O, and of N, F or Cl in an O's place, lay on average 0.60 eV higher in r²SCAN than in the RPA with G₀W₀'s edge, and 0.42 higher in HSE06 (20 and 14% of G₀W₀'s gap). DD-PBE0's and HISS's differed from the RPA's by 2 and 4% of it (root mean squares). No energy or level of this defect in an amorphous film was compared with a measurement, so those and their trends with composition are unchecked. We found no sound measured energy of a peroxide of In, Ga or Zn. In crystals, the enthalpies of making Li₂O₂, SrO₂ and BaO₂ from their metals' oxides and O₂ were compared with measured ones, at 298 K and with r²SCAN's harmonic modes. HSE06's were too high by 0.29 eV for each added O (a root mean square; 49% of their size), which misses our bar of 0.2 eV, DD-PBE0's by 49%, HISS's by 41% and r²SCAN's by 27%. HSE06's changes between metals were off by 17% of the measured changes, within our bar of 50%. In crystalline β-Ga₂O₃ a spin resonance is put down to a hole that traps itself on one O, though that is disputed. r²SCAN's search found none there, which is a miss. HSE06's direct relaxation was added after that, and so doesn't count, but traps one, with its level 0.14 eV (3% of the gap) over the valence edge. HSE06's gap of amorphous InGaZnO₄ is 21% under measured ones, and DD-PBE0's and HISS's are 8 to 9% over."], "members": [{"member": "cell 1, site 142", "r²SCAN": -0.32, "HSE06": 0.61, "DD-PBE0": 1.0, "HISS": 1.04, "HSE06, relaxed": 0.67}, {"member": "cell 2, site 139", "r²SCAN": -0.36, "HSE06": 0.55, "DD-PBE0": 0.95, "HISS": 0.97, "HSE06, relaxed": 0.59}, {"member": "cell 3, site 84", "r²SCAN": -0.01, "HSE06": 0.94, "DD-PBE0": 1.33, "HISS": 1.38, "HSE06, relaxed": 0.97}, {"member": "cell 4, site 127", "r²SCAN": -0.1, "HSE06": 0.83, "DD-PBE0": 1.22, "HISS": 1.27, "HSE06, relaxed": 0.85}, {"member": "cell 5, site 114", "r²SCAN": -0.32, "HSE06": 0.6, "DD-PBE0": 0.99, "HISS": 1.07, "HSE06, relaxed": 0.63}, {"member": "cell 6, site 82", "r²SCAN": -0.1, "HSE06": 0.83, "DD-PBE0": 1.22, "HISS": 1.22, "HSE06, relaxed": 0.86}, {"member": "cell 7, site 120", "r²SCAN": 0.22, "HSE06": 1.14, "DD-PBE0": 1.54, "HISS": 1.63, "HSE06, relaxed": 1.16}], "agreement": {"margin": 0.05, "all methods": {"on_each_member's_sign": {"agree": 1, "disagree": 5, "too_close_to_tell": 1}, "on_each_pair's_order": {"agree": 17, "disagree": 0, "too_close_to_tell": 4}}, "HSE06 against r²SCAN": {"on_each_member's_sign": {"agree": 1, "disagree": 5, "too_close_to_tell": 1}, "on_each_pair's_order": {"agree": 17, "disagree": 0, "too_close_to_tell": 4}, "mean_difference": 0.927, "mean_absolute_difference_as_percent_of_the_mean_size": 453.8, "mean_absolute_difference_in_changes_between_members_as_percent_of_their_mean_size": 5.8}, "DD-PBE0 against r²SCAN": {"on_each_member's_sign": {"agree": 1, "disagree": 5, "too_close_to_tell": 1}, "on_each_pair's_order": {"agree": 17, "disagree": 0, "too_close_to_tell": 4}, "mean_difference": 1.32, "mean_absolute_difference_as_percent_of_the_mean_size": 646.2, "mean_absolute_difference_in_changes_between_members_as_percent_of_their_mean_size": 4.3}, "HISS against r²SCAN": {"on_each_member's_sign": {"agree": 1, "disagree": 5, "too_close_to_tell": 1}, "on_each_pair's_order": {"agree": 17, "disagree": 0, "too_close_to_tell": 4}, "mean_difference": 1.37, "mean_absolute_difference_as_percent_of_the_mean_size": 669.2, "mean_absolute_difference_in_changes_between_members_as_percent_of_their_mean_size": 16.3}, "HSE06, relaxed against r²SCAN": {"on_each_member's_sign": {"agree": 1, "disagree": 5, "too_close_to_tell": 1}, "on_each_pair's_order": {"agree": 17, "disagree": 0, "too_close_to_tell": 4}, "mean_difference": 0.96, "mean_absolute_difference_as_percent_of_the_mean_size": 469.9, "mean_absolute_difference_in_changes_between_members_as_percent_of_their_mean_size": 8.5}}}, {"quantity": "the level (+2/+1) over the valence edge, in eV", "methods_and_checks": ["Plane-wave PAW DFT in our DFT code, in periodic amorphous cells of about 72 metal atoms that a learned potential quenched and r²SCAN relaxed. r²SCAN found the structures, and the hybrids are single points there. DD-PBE0 has 1/ε∞ of exact exchange, and HISS is a double range-separated hybrid. Each site is an O that was chosen for having the largest share of its cell's highest filled level in r²SCAN. \"HSE06, relaxed\" is no single point, but has each structure converged again in HSE06. At each charge DFT relaxed starting structures about the site. Where a first round of those gave a form of the wanted sort, with an even number of electrons, a learned potential proposed more. The lowest form of that sort was taken, which needn't be the lowest in the cell. Where hops were searched, it then settled, step by step, into any lower minimum that it reaches with its charge kept, either over less than 0.2 eV or, if that minimum is no hop away, by a way no higher than its lowest hop. The film wasn't annealed about it. No atom comes or goes, and charge 0 is the perfect film. At +2 two O are bonded, as a peroxide. The first starts lay within about 3.5 Å of the chosen O, and were followed wherever they relaxed to. At +1 one hole is trapped, within 4.2 Å of the chosen O, and may lie on other atoms. A single hole counts as trapped if two atoms have at least 0.45 of its spin in r²SCAN, by Hirshfeld's moments. r²SCAN tends to spread a hole, and to distort the film too little about it. It may find none where a hybrid would, and the hybrids' single points may bind one too weakly. That, or a missed form, would make the correlation energy U too low. So a hole was also relaxed in HSE06 directly, with the metals pushed back from one O near the defect, and the spin set there. It began from r²SCAN's lowest minimum, or from the form with no hole, and r²SCAN's starts may include its result. In \"HSE06, relaxed\", levels and comparisons between sites take the lower of the two forms, unless that hole went over 4.2 Å away. Where it's over 0.1 eV the lower, those comparisons leave out the other methods' values that involve this charge, as a film's means always do. They leave out those values in every method where HSE06's hole didn't stay at the defect, and r²SCAN's lies over 0.2 eV above one that spread or went elsewhere. A formation energy has the Fermi level at the same method's conduction edge and has Kumagai and Oba's correction for a charge's images. A level (q/q′) is the Fermi level at which those charges' lowest forms tie. Unless they say otherwise, levels are counted from the same method's conduction edge in the perfect cell, with its atoms at rest, so a positive one is in the band. The valence edge is that cell's highest filled level, and a level under it means that the holes would rather be in the band. Two charges' forms may lie at different places, and what is calculated from both then includes the energy of that move. A site that has no such form, as one that traps nothing, has no value. At 30 sites of ten such defects in three compositions, r²SCAN's search was repeated with up to twice the starts and other random shakes. Of their 55 forms, 51 kept their energy within 0.05 eV. The other four differed by 0.3 to 0.5 eV (20 to 35% of r²SCAN's mean gap), two each way, so a search can miss a lower form. In cells four times as large, relaxed again in r²SCAN at the lower cutoff and with no new search, 55 formation energies moved by 0.13 eV, and 39 levels by 0.12 (root mean squares; both about 9% of that gap). Those of charged added O, of two holes and of two trapped electrons moved by up to 0.5. One lone hole spread further there. At the same structures, 16 r²SCAN levels differed in VASP by 0.04 eV, and 47 formation energies by 0.08 (root mean squares; 3 and 6% of that gap). From each method's conduction edge, 27 two-electron levels of added O, and of N, F or Cl in an O's place, lay on average 0.60 eV higher in r²SCAN than in the RPA with G₀W₀'s edge, and 0.42 higher in HSE06 (20 and 14% of G₀W₀'s gap). DD-PBE0's and HISS's differed from the RPA's by 2 and 4% of it (root mean squares). No energy or level of this defect in an amorphous film was compared with a measurement, so those and their trends with composition are unchecked. We found no sound measured energy of a peroxide of In, Ga or Zn. In crystals, the enthalpies of making Li₂O₂, SrO₂ and BaO₂ from their metals' oxides and O₂ were compared with measured ones, at 298 K and with r²SCAN's harmonic modes. HSE06's were too high by 0.29 eV for each added O (a root mean square; 49% of their size), which misses our bar of 0.2 eV, DD-PBE0's by 49%, HISS's by 41% and r²SCAN's by 27%. HSE06's changes between metals were off by 17% of the measured changes, within our bar of 50%. In crystalline β-Ga₂O₃ a spin resonance is put down to a hole that traps itself on one O, though that is disputed. r²SCAN's search found none there, which is a miss. HSE06's direct relaxation was added after that, and so doesn't count, but traps one, with its level 0.14 eV (3% of the gap) over the valence edge. HSE06's gap of amorphous InGaZnO₄ is 21% under measured ones, and DD-PBE0's and HISS's are 8 to 9% over."], "members": [{"member": "cell 1, site 142", "note": "Its charges' forms lie 3.0 Å apart.", "HSE06, relaxed": 0.9}, {"member": "cell 2, site 139", "HSE06, relaxed": 0.85}, {"member": "cell 3, site 84", "r²SCAN": -0.01, "HSE06": 1.33, "DD-PBE0": 1.73, "HISS": 1.81, "HSE06, relaxed": 1.15}, {"member": "cell 4, site 127", "r²SCAN": -0.09, "HSE06": 1.24, "DD-PBE0": 1.65, "HISS": 1.9, "HSE06, relaxed": 1.13}, {"member": "cell 5, site 114", "note": "Its charges' forms lie 4.3 Å apart.", "HSE06, relaxed": 1.1}, {"member": "cell 6, site 82", "r²SCAN": 0.11, "HSE06": 1.24, "DD-PBE0": 1.62, "HISS": 1.6, "HSE06, relaxed": 1.26}, {"member": "cell 7, site 120", "r²SCAN": 0.24, "HSE06": 1.4, "DD-PBE0": 1.81, "HISS": 1.94, "HSE06, relaxed": 1.4}], "agreement": {"margin": 0.05, "all methods": {"on_each_member's_sign": {"agree": 2, "disagree": 1, "too_close_to_tell": 1}, "on_each_pair's_order": {"agree": 2, "disagree": 3, "too_close_to_tell": 1}}, "r²SCAN against HSE06, relaxed": {"on_each_member's_sign": {"agree": 2, "disagree": 1, "too_close_to_tell": 1}, "on_each_pair's_order": {"agree": 5, "disagree": 0, "too_close_to_tell": 1}, "mean_difference": -1.17, "mean_absolute_difference_as_percent_of_the_mean_size": 94.9, "mean_absolute_difference_in_changes_between_members_as_percent_of_their_mean_size": 22.8}, "HSE06 against HSE06, relaxed": {"on_each_member's_sign": {"agree": 4, "disagree": 0}, "on_each_pair's_order": {"agree": 3, "disagree": 1, "too_close_to_tell": 2}, "mean_difference": 0.0675, "mean_absolute_difference_as_percent_of_the_mean_size": 6.3, "mean_absolute_difference_in_changes_between_members_as_percent_of_their_mean_size": 77.2}, "DD-PBE0 against HSE06, relaxed": {"on_each_member's_sign": {"agree": 4, "disagree": 0}, "on_each_pair's_order": {"agree": 3, "disagree": 1, "too_close_to_tell": 2}, "mean_difference": 0.468, "mean_absolute_difference_as_percent_of_the_mean_size": 37.9, "mean_absolute_difference_in_changes_between_members_as_percent_of_their_mean_size": 83.7}, "HISS against HSE06, relaxed": {"on_each_member's_sign": {"agree": 4, "disagree": 0}, "on_each_pair's_order": {"agree": 2, "disagree": 2, "too_close_to_tell": 2}, "mean_difference": 0.578, "mean_absolute_difference_as_percent_of_the_mean_size": 46.8, "mean_absolute_difference_in_changes_between_members_as_percent_of_their_mean_size": 153.3}}}, {"quantity": "the level (+1/0) over the valence edge, in eV", "methods_and_checks": ["Plane-wave PAW DFT in our DFT code, in periodic amorphous cells of about 72 metal atoms that a learned potential quenched and r²SCAN relaxed. r²SCAN found the structures, and the hybrids are single points there. DD-PBE0 has 1/ε∞ of exact exchange, and HISS is a double range-separated hybrid. Each site is an O that was chosen for having the largest share of its cell's highest filled level in r²SCAN. \"HSE06, relaxed\" is no single point, but has each structure converged again in HSE06. At each charge DFT relaxed starting structures about the site. Where a first round of those gave a form of the wanted sort, with an even number of electrons, a learned potential proposed more. The lowest form of that sort was taken, which needn't be the lowest in the cell. Where hops were searched, it then settled, step by step, into any lower minimum that it reaches with its charge kept, either over less than 0.2 eV or, if that minimum is no hop away, by a way no higher than its lowest hop. The film wasn't annealed about it. No atom comes or goes, and charge 0 is the perfect film. At +2 two O are bonded, as a peroxide. The first starts lay within about 3.5 Å of the chosen O, and were followed wherever they relaxed to. At +1 one hole is trapped, within 4.2 Å of the chosen O, and may lie on other atoms. A single hole counts as trapped if two atoms have at least 0.45 of its spin in r²SCAN, by Hirshfeld's moments. r²SCAN tends to spread a hole, and to distort the film too little about it. It may find none where a hybrid would, and the hybrids' single points may bind one too weakly. That, or a missed form, would make the correlation energy U too low. So a hole was also relaxed in HSE06 directly, with the metals pushed back from one O near the defect, and the spin set there. It began from r²SCAN's lowest minimum, or from the form with no hole, and r²SCAN's starts may include its result. In \"HSE06, relaxed\", levels and comparisons between sites take the lower of the two forms, unless that hole went over 4.2 Å away. Where it's over 0.1 eV the lower, those comparisons leave out the other methods' values that involve this charge, as a film's means always do. They leave out those values in every method where HSE06's hole didn't stay at the defect, and r²SCAN's lies over 0.2 eV above one that spread or went elsewhere. A formation energy has the Fermi level at the same method's conduction edge and has Kumagai and Oba's correction for a charge's images. A level (q/q′) is the Fermi level at which those charges' lowest forms tie. Unless they say otherwise, levels are counted from the same method's conduction edge in the perfect cell, with its atoms at rest, so a positive one is in the band. The valence edge is that cell's highest filled level, and a level under it means that the holes would rather be in the band. Two charges' forms may lie at different places, and what is calculated from both then includes the energy of that move. A site that has no such form, as one that traps nothing, has no value. At 30 sites of ten such defects in three compositions, r²SCAN's search was repeated with up to twice the starts and other random shakes. Of their 55 forms, 51 kept their energy within 0.05 eV. The other four differed by 0.3 to 0.5 eV (20 to 35% of r²SCAN's mean gap), two each way, so a search can miss a lower form. In cells four times as large, relaxed again in r²SCAN at the lower cutoff and with no new search, 55 formation energies moved by 0.13 eV, and 39 levels by 0.12 (root mean squares; both about 9% of that gap). Those of charged added O, of two holes and of two trapped electrons moved by up to 0.5. One lone hole spread further there. At the same structures, 16 r²SCAN levels differed in VASP by 0.04 eV, and 47 formation energies by 0.08 (root mean squares; 3 and 6% of that gap). From each method's conduction edge, 27 two-electron levels of added O, and of N, F or Cl in an O's place, lay on average 0.60 eV higher in r²SCAN than in the RPA with G₀W₀'s edge, and 0.42 higher in HSE06 (20 and 14% of G₀W₀'s gap). DD-PBE0's and HISS's differed from the RPA's by 2 and 4% of it (root mean squares). No energy or level of this defect in an amorphous film was compared with a measurement, so those and their trends with composition are unchecked. We found no sound measured energy of a peroxide of In, Ga or Zn. In crystals, the enthalpies of making Li₂O₂, SrO₂ and BaO₂ from their metals' oxides and O₂ were compared with measured ones, at 298 K and with r²SCAN's harmonic modes. HSE06's were too high by 0.29 eV for each added O (a root mean square; 49% of their size), which misses our bar of 0.2 eV, DD-PBE0's by 49%, HISS's by 41% and r²SCAN's by 27%. HSE06's changes between metals were off by 17% of the measured changes, within our bar of 50%. In crystalline β-Ga₂O₃ a spin resonance is put down to a hole that traps itself on one O, though that is disputed. r²SCAN's search found none there, which is a miss. HSE06's direct relaxation was added after that, and so doesn't count, but traps one, with its level 0.14 eV (3% of the gap) over the valence edge. HSE06's gap of amorphous InGaZnO₄ is 21% under measured ones, and DD-PBE0's and HISS's are 8 to 9% over."], "members": [{"member": "cell 1, site 142", "HSE06, relaxed": 0.44}, {"member": "cell 2, site 139", "HSE06, relaxed": 0.34}, {"member": "cell 3, site 84", "r²SCAN": -0.01, "HSE06": 0.55, "DD-PBE0": 0.93, "HISS": 0.94, "HSE06, relaxed": 0.78}, {"member": "cell 4, site 127", "r²SCAN": -0.1, "HSE06": 0.42, "DD-PBE0": 0.8, "HISS": 0.65, "HSE06, relaxed": 0.56}, {"member": "cell 5, site 114", "HSE06, relaxed": 0.16}, {"member": "cell 6, site 82", "r²SCAN": -0.32, "HSE06": 0.42, "DD-PBE0": 0.82, "HISS": 0.84, "HSE06, relaxed": 0.45}, {"member": "cell 7, site 120", "r²SCAN": 0.2, "HSE06": 0.88, "DD-PBE0": 1.27, "HISS": 1.33, "HSE06, relaxed": 0.93}], "agreement": {"margin": 0.05, "all methods": {"on_each_member's_sign": {"agree": 1, "disagree": 2, "too_close_to_tell": 1}, "on_each_pair's_order": {"agree": 5, "disagree": 1}}, "r²SCAN against HSE06, relaxed": {"on_each_member's_sign": {"agree": 1, "disagree": 2, "too_close_to_tell": 1}, "on_each_pair's_order": {"agree": 6, "disagree": 0}, "mean_difference": -0.738, "mean_absolute_difference_as_percent_of_the_mean_size": 108.5, "mean_absolute_difference_in_changes_between_members_as_percent_of_their_mean_size": 25.9}, "HSE06 against HSE06, relaxed": {"on_each_member's_sign": {"agree": 4, "disagree": 0}, "on_each_pair's_order": {"agree": 5, "disagree": 0, "too_close_to_tell": 1}, "mean_difference": -0.113, "mean_absolute_difference_as_percent_of_the_mean_size": 16.5, "mean_absolute_difference_in_changes_between_members_as_percent_of_their_mean_size": 41.6}, "DD-PBE0 against HSE06, relaxed": {"on_each_member's_sign": {"agree": 4, "disagree": 0}, "on_each_pair's_order": {"agree": 5, "disagree": 0, "too_close_to_tell": 1}, "mean_difference": 0.275, "mean_absolute_difference_as_percent_of_the_mean_size": 40.4, "mean_absolute_difference_in_changes_between_members_as_percent_of_their_mean_size": 45.8}, "HISS against HSE06, relaxed": {"on_each_member's_sign": {"agree": 4, "disagree": 0}, "on_each_pair's_order": {"agree": 5, "disagree": 1}, "mean_difference": 0.26, "mean_absolute_difference_as_percent_of_the_mean_size": 38.2, "mean_absolute_difference_in_changes_between_members_as_percent_of_their_mean_size": 69.9}}}, {"quantity": "the correlation energy U, which is the second electron's level less the first's, in eV", "methods_and_checks": ["Plane-wave PAW DFT in our DFT code, in periodic amorphous cells of about 72 metal atoms that a learned potential quenched and r²SCAN relaxed. r²SCAN found the structures, and the hybrids are single points there. DD-PBE0 has 1/ε∞ of exact exchange, and HISS is a double range-separated hybrid. Each site is an O that was chosen for having the largest share of its cell's highest filled level in r²SCAN. \"HSE06, relaxed\" is no single point, but has each structure converged again in HSE06. At each charge DFT relaxed starting structures about the site. Where a first round of those gave a form of the wanted sort, with an even number of electrons, a learned potential proposed more. The lowest form of that sort was taken, which needn't be the lowest in the cell. Where hops were searched, it then settled, step by step, into any lower minimum that it reaches with its charge kept, either over less than 0.2 eV or, if that minimum is no hop away, by a way no higher than its lowest hop. The film wasn't annealed about it. No atom comes or goes, and charge 0 is the perfect film. At +2 two O are bonded, as a peroxide. The first starts lay within about 3.5 Å of the chosen O, and were followed wherever they relaxed to. At +1 one hole is trapped, within 4.2 Å of the chosen O, and may lie on other atoms. A single hole counts as trapped if two atoms have at least 0.45 of its spin in r²SCAN, by Hirshfeld's moments. r²SCAN tends to spread a hole, and to distort the film too little about it. It may find none where a hybrid would, and the hybrids' single points may bind one too weakly. That, or a missed form, would make the correlation energy U too low. So a hole was also relaxed in HSE06 directly, with the metals pushed back from one O near the defect, and the spin set there. It began from r²SCAN's lowest minimum, or from the form with no hole, and r²SCAN's starts may include its result. In \"HSE06, relaxed\", levels and comparisons between sites take the lower of the two forms, unless that hole went over 4.2 Å away. Where it's over 0.1 eV the lower, those comparisons leave out the other methods' values that involve this charge, as a film's means always do. They leave out those values in every method where HSE06's hole didn't stay at the defect, and r²SCAN's lies over 0.2 eV above one that spread or went elsewhere. A formation energy has the Fermi level at the same method's conduction edge and has Kumagai and Oba's correction for a charge's images. A level (q/q′) is the Fermi level at which those charges' lowest forms tie. Unless they say otherwise, levels are counted from the same method's conduction edge in the perfect cell, with its atoms at rest, so a positive one is in the band. The valence edge is that cell's highest filled level, and a level under it means that the holes would rather be in the band. Two charges' forms may lie at different places, and what is calculated from both then includes the energy of that move. A site that has no such form, as one that traps nothing, has no value. At 30 sites of ten such defects in three compositions, r²SCAN's search was repeated with up to twice the starts and other random shakes. Of their 55 forms, 51 kept their energy within 0.05 eV. The other four differed by 0.3 to 0.5 eV (20 to 35% of r²SCAN's mean gap), two each way, so a search can miss a lower form. In cells four times as large, relaxed again in r²SCAN at the lower cutoff and with no new search, 55 formation energies moved by 0.13 eV, and 39 levels by 0.12 (root mean squares; both about 9% of that gap). Those of charged added O, of two holes and of two trapped electrons moved by up to 0.5. One lone hole spread further there. At the same structures, 16 r²SCAN levels differed in VASP by 0.04 eV, and 47 formation energies by 0.08 (root mean squares; 3 and 6% of that gap). From each method's conduction edge, 27 two-electron levels of added O, and of N, F or Cl in an O's place, lay on average 0.60 eV higher in r²SCAN than in the RPA with G₀W₀'s edge, and 0.42 higher in HSE06 (20 and 14% of G₀W₀'s gap). DD-PBE0's and HISS's differed from the RPA's by 2 and 4% of it (root mean squares). No energy or level of this defect in an amorphous film was compared with a measurement, so those and their trends with composition are unchecked. We found no sound measured energy of a peroxide of In, Ga or Zn. In crystals, the enthalpies of making Li₂O₂, SrO₂ and BaO₂ from their metals' oxides and O₂ were compared with measured ones, at 298 K and with r²SCAN's harmonic modes. HSE06's were too high by 0.29 eV for each added O (a root mean square; 49% of their size), which misses our bar of 0.2 eV, DD-PBE0's by 49%, HISS's by 41% and r²SCAN's by 27%. HSE06's changes between metals were off by 17% of the measured changes, within our bar of 50%. In crystalline β-Ga₂O₃ a spin resonance is put down to a hole that traps itself on one O, though that is disputed. r²SCAN's search found none there, which is a miss. HSE06's direct relaxation was added after that, and so doesn't count, but traps one, with its level 0.14 eV (3% of the gap) over the valence edge. HSE06's gap of amorphous InGaZnO₄ is 21% under measured ones, and DD-PBE0's and HISS's are 8 to 9% over."], "members": [{"member": "cell 1, site 142", "note": "Its charges' forms lie 3.0 Å apart.", "HSE06, relaxed": -0.46}, {"member": "cell 2, site 139", "HSE06, relaxed": -0.51}, {"member": "cell 3, site 84", "r²SCAN": 0.01, "HSE06": -0.78, "DD-PBE0": -0.8, "HISS": -0.87, "HSE06, relaxed": -0.37}, {"member": "cell 4, site 127", "r²SCAN": -0.01, "HSE06": -0.81, "DD-PBE0": -0.84, "HISS": -1.25, "HSE06, relaxed": -0.57}, {"member": "cell 5, site 114", "note": "Its charges' forms lie 4.3 Å apart.", "HSE06, relaxed": -0.93}, {"member": "cell 6, site 82", "r²SCAN": -0.43, "HSE06": -0.81, "DD-PBE0": -0.8, "HISS": -0.75, "HSE06, relaxed": -0.81}, {"member": "cell 7, site 120", "r²SCAN": -0.04, "HSE06": -0.52, "DD-PBE0": -0.54, "HISS": -0.61, "HSE06, relaxed": -0.48}], "agreement": {"margin": 0.05, "all methods": {"on_each_member's_sign": {"agree": 1, "disagree": 0, "too_close_to_tell": 3}, "on_each_pair's_order": {"agree": 1, "disagree": 3, "too_close_to_tell": 2}}, "r²SCAN against HSE06, relaxed": {"on_each_member's_sign": {"agree": 1, "disagree": 0, "too_close_to_tell": 3}, "on_each_pair's_order": {"agree": 3, "disagree": 0, "too_close_to_tell": 3}, "mean_difference": 0.44, "mean_absolute_difference_as_percent_of_the_mean_size": 78.9, "mean_absolute_difference_in_changes_between_members_as_percent_of_their_mean_size": 42.6}, "HSE06 against HSE06, relaxed": {"on_each_member's_sign": {"agree": 4, "disagree": 0}, "on_each_pair's_order": {"agree": 2, "disagree": 1, "too_close_to_tell": 3}, "mean_difference": -0.173, "mean_absolute_difference_as_percent_of_the_mean_size": 30.9, "mean_absolute_difference_in_changes_between_members_as_percent_of_their_mean_size": 101.4}, "DD-PBE0 against HSE06, relaxed": {"on_each_member's_sign": {"agree": 4, "disagree": 0}, "on_each_pair's_order": {"agree": 2, "disagree": 1, "too_close_to_tell": 3}, "mean_difference": -0.188, "mean_absolute_difference_as_percent_of_the_mean_size": 34.5, "mean_absolute_difference_in_changes_between_members_as_percent_of_their_mean_size": 108.5}, "HISS against HSE06, relaxed": {"on_each_member's_sign": {"agree": 4, "disagree": 0}, "on_each_pair's_order": {"agree": 3, "disagree": 3}, "mean_difference": -0.312, "mean_absolute_difference_as_percent_of_the_mean_size": 61.4, "mean_absolute_difference_in_changes_between_members_as_percent_of_their_mean_size": 183.7}}}, {"quantity": "the formation energy at charge +2, in eV", "methods_and_checks": ["Plane-wave PAW DFT in our DFT code, in periodic amorphous cells of about 72 metal atoms that a learned potential quenched and r²SCAN relaxed. r²SCAN found the structures, and the hybrids are single points there. DD-PBE0 has 1/ε∞ of exact exchange, and HISS is a double range-separated hybrid. Each site is an O that was chosen for having the largest share of its cell's highest filled level in r²SCAN. \"HSE06, relaxed\" is no single point, but has each structure converged again in HSE06. At each charge DFT relaxed starting structures about the site. Where a first round of those gave a form of the wanted sort, with an even number of electrons, a learned potential proposed more. The lowest form of that sort was taken, which needn't be the lowest in the cell. Where hops were searched, it then settled, step by step, into any lower minimum that it reaches with its charge kept, either over less than 0.2 eV or, if that minimum is no hop away, by a way no higher than its lowest hop. The film wasn't annealed about it. No atom comes or goes, and charge 0 is the perfect film. At +2 two O are bonded, as a peroxide. The first starts lay within about 3.5 Å of the chosen O, and were followed wherever they relaxed to. At +1 one hole is trapped, within 4.2 Å of the chosen O, and may lie on other atoms. A single hole counts as trapped if two atoms have at least 0.45 of its spin in r²SCAN, by Hirshfeld's moments. r²SCAN tends to spread a hole, and to distort the film too little about it. It may find none where a hybrid would, and the hybrids' single points may bind one too weakly. That, or a missed form, would make the correlation energy U too low. So a hole was also relaxed in HSE06 directly, with the metals pushed back from one O near the defect, and the spin set there. It began from r²SCAN's lowest minimum, or from the form with no hole, and r²SCAN's starts may include its result. In \"HSE06, relaxed\", levels and comparisons between sites take the lower of the two forms, unless that hole went over 4.2 Å away. Where it's over 0.1 eV the lower, those comparisons leave out the other methods' values that involve this charge, as a film's means always do. They leave out those values in every method where HSE06's hole didn't stay at the defect, and r²SCAN's lies over 0.2 eV above one that spread or went elsewhere. A formation energy has the Fermi level at the same method's conduction edge and has Kumagai and Oba's correction for a charge's images. A level (q/q′) is the Fermi level at which those charges' lowest forms tie. Unless they say otherwise, levels are counted from the same method's conduction edge in the perfect cell, with its atoms at rest, so a positive one is in the band. The valence edge is that cell's highest filled level, and a level under it means that the holes would rather be in the band. Two charges' forms may lie at different places, and what is calculated from both then includes the energy of that move. A site that has no such form, as one that traps nothing, has no value. At 30 sites of ten such defects in three compositions, r²SCAN's search was repeated with up to twice the starts and other random shakes. Of their 55 forms, 51 kept their energy within 0.05 eV. The other four differed by 0.3 to 0.5 eV (20 to 35% of r²SCAN's mean gap), two each way, so a search can miss a lower form. In cells four times as large, relaxed again in r²SCAN at the lower cutoff and with no new search, 55 formation energies moved by 0.13 eV, and 39 levels by 0.12 (root mean squares; both about 9% of that gap). Those of charged added O, of two holes and of two trapped electrons moved by up to 0.5. One lone hole spread further there. At the same structures, 16 r²SCAN levels differed in VASP by 0.04 eV, and 47 formation energies by 0.08 (root mean squares; 3 and 6% of that gap). From each method's conduction edge, 27 two-electron levels of added O, and of N, F or Cl in an O's place, lay on average 0.60 eV higher in r²SCAN than in the RPA with G₀W₀'s edge, and 0.42 higher in HSE06 (20 and 14% of G₀W₀'s gap). DD-PBE0's and HISS's differed from the RPA's by 2 and 4% of it (root mean squares). No energy or level of this defect in an amorphous film was compared with a measurement, so those and their trends with composition are unchecked. We found no sound measured energy of a peroxide of In, Ga or Zn. In crystals, the enthalpies of making Li₂O₂, SrO₂ and BaO₂ from their metals' oxides and O₂ were compared with measured ones, at 298 K and with r²SCAN's harmonic modes. HSE06's were too high by 0.29 eV for each added O (a root mean square; 49% of their size), which misses our bar of 0.2 eV, DD-PBE0's by 49%, HISS's by 41% and r²SCAN's by 27%. HSE06's changes between metals were off by 17% of the measured changes, within our bar of 50%. In crystalline β-Ga₂O₃ a spin resonance is put down to a hole that traps itself on one O, though that is disputed. r²SCAN's search found none there, which is a miss. HSE06's direct relaxation was added after that, and so doesn't count, but traps one, with its level 0.14 eV (3% of the gap) over the valence edge. HSE06's gap of amorphous InGaZnO₄ is 21% under measured ones, and DD-PBE0's and HISS's are 8 to 9% over."], "members": [{"member": "cell 1, site 142", "r²SCAN": 2.54, "HSE06": 2.92, "DD-PBE0": 3.55, "HISS": 3.86, "HSE06, relaxed": 2.9}, {"member": "cell 2, site 139", "r²SCAN": 2.47, "HSE06": 2.84, "DD-PBE0": 3.47, "HISS": 3.78, "HSE06, relaxed": 2.85}, {"member": "cell 3, site 84", "r²SCAN": 1.95, "HSE06": 2.28, "DD-PBE0": 2.91, "HISS": 3.14, "HSE06, relaxed": 2.33}, {"member": "cell 4, site 127", "r²SCAN": 2.22, "HSE06": 2.62, "DD-PBE0": 3.25, "HISS": 3.52, "HSE06, relaxed": 2.68}, {"member": "cell 5, site 114", "r²SCAN": 2.66, "HSE06": 3.07, "DD-PBE0": 3.7, "HISS": 3.9, "HSE06, relaxed": 3.09}, {"member": "cell 6, site 82", "r²SCAN": 2.09, "HSE06": 2.49, "DD-PBE0": 3.13, "HISS": 3.48, "HSE06, relaxed": 2.51}, {"member": "cell 7, site 120", "r²SCAN": 1.23, "HSE06": 1.59, "DD-PBE0": 2.21, "HISS": 2.35, "HSE06, relaxed": 1.65}], "agreement": {"margin": 0.05, "all methods": {"on_each_member's_sign": {"agree": 7, "disagree": 0}, "on_each_pair's_order": {"agree": 18, "disagree": 0, "too_close_to_tell": 3}}, "HSE06 against r²SCAN": {"on_each_member's_sign": {"agree": 7, "disagree": 0}, "on_each_pair's_order": {"agree": 21, "disagree": 0}, "mean_difference": 0.379, "mean_absolute_difference_as_percent_of_the_mean_size": 17.5, "mean_absolute_difference_in_changes_between_members_as_percent_of_their_mean_size": 6.0}, "DD-PBE0 against r²SCAN": {"on_each_member's_sign": {"agree": 7, "disagree": 0}, "on_each_pair's_order": {"agree": 21, "disagree": 0}, "mean_difference": 1.01, "mean_absolute_difference_as_percent_of_the_mean_size": 46.6, "mean_absolute_difference_in_changes_between_members_as_percent_of_their_mean_size": 6.7}, "HISS against r²SCAN": {"on_each_member's_sign": {"agree": 7, "disagree": 0}, "on_each_pair's_order": {"agree": 19, "disagree": 0, "too_close_to_tell": 2}, "mean_difference": 1.27, "mean_absolute_difference_as_percent_of_the_mean_size": 58.5, "mean_absolute_difference_in_changes_between_members_as_percent_of_their_mean_size": 19.5}, "HSE06, relaxed against r²SCAN": {"on_each_member's_sign": {"agree": 7, "disagree": 0}, "on_each_pair's_order": {"agree": 20, "disagree": 0, "too_close_to_tell": 1}, "mean_difference": 0.407, "mean_absolute_difference_as_percent_of_the_mean_size": 18.8, "mean_absolute_difference_in_changes_between_members_as_percent_of_their_mean_size": 7.5}}}, {"quantity": "the formation energy at charge +1, in eV", "methods_and_checks": ["Plane-wave PAW DFT in our DFT code, in periodic amorphous cells of about 72 metal atoms that a learned potential quenched and r²SCAN relaxed. r²SCAN found the structures, and the hybrids are single points there. DD-PBE0 has 1/ε∞ of exact exchange, and HISS is a double range-separated hybrid. Each site is an O that was chosen for having the largest share of its cell's highest filled level in r²SCAN. \"HSE06, relaxed\" is no single point, but has each structure converged again in HSE06. At each charge DFT relaxed starting structures about the site. Where a first round of those gave a form of the wanted sort, with an even number of electrons, a learned potential proposed more. The lowest form of that sort was taken, which needn't be the lowest in the cell. Where hops were searched, it then settled, step by step, into any lower minimum that it reaches with its charge kept, either over less than 0.2 eV or, if that minimum is no hop away, by a way no higher than its lowest hop. The film wasn't annealed about it. No atom comes or goes, and charge 0 is the perfect film. At +2 two O are bonded, as a peroxide. The first starts lay within about 3.5 Å of the chosen O, and were followed wherever they relaxed to. At +1 one hole is trapped, within 4.2 Å of the chosen O, and may lie on other atoms. A single hole counts as trapped if two atoms have at least 0.45 of its spin in r²SCAN, by Hirshfeld's moments. r²SCAN tends to spread a hole, and to distort the film too little about it. It may find none where a hybrid would, and the hybrids' single points may bind one too weakly. That, or a missed form, would make the correlation energy U too low. So a hole was also relaxed in HSE06 directly, with the metals pushed back from one O near the defect, and the spin set there. It began from r²SCAN's lowest minimum, or from the form with no hole, and r²SCAN's starts may include its result. In \"HSE06, relaxed\", levels and comparisons between sites take the lower of the two forms, unless that hole went over 4.2 Å away. Where it's over 0.1 eV the lower, those comparisons leave out the other methods' values that involve this charge, as a film's means always do. They leave out those values in every method where HSE06's hole didn't stay at the defect, and r²SCAN's lies over 0.2 eV above one that spread or went elsewhere. A formation energy has the Fermi level at the same method's conduction edge and has Kumagai and Oba's correction for a charge's images. A level (q/q′) is the Fermi level at which those charges' lowest forms tie. Unless they say otherwise, levels are counted from the same method's conduction edge in the perfect cell, with its atoms at rest, so a positive one is in the band. The valence edge is that cell's highest filled level, and a level under it means that the holes would rather be in the band. Two charges' forms may lie at different places, and what is calculated from both then includes the energy of that move. A site that has no such form, as one that traps nothing, has no value. At 30 sites of ten such defects in three compositions, r²SCAN's search was repeated with up to twice the starts and other random shakes. Of their 55 forms, 51 kept their energy within 0.05 eV. The other four differed by 0.3 to 0.5 eV (20 to 35% of r²SCAN's mean gap), two each way, so a search can miss a lower form. In cells four times as large, relaxed again in r²SCAN at the lower cutoff and with no new search, 55 formation energies moved by 0.13 eV, and 39 levels by 0.12 (root mean squares; both about 9% of that gap). Those of charged added O, of two holes and of two trapped electrons moved by up to 0.5. One lone hole spread further there. At the same structures, 16 r²SCAN levels differed in VASP by 0.04 eV, and 47 formation energies by 0.08 (root mean squares; 3 and 6% of that gap). From each method's conduction edge, 27 two-electron levels of added O, and of N, F or Cl in an O's place, lay on average 0.60 eV higher in r²SCAN than in the RPA with G₀W₀'s edge, and 0.42 higher in HSE06 (20 and 14% of G₀W₀'s gap). DD-PBE0's and HISS's differed from the RPA's by 2 and 4% of it (root mean squares). No energy or level of this defect in an amorphous film was compared with a measurement, so those and their trends with composition are unchecked. We found no sound measured energy of a peroxide of In, Ga or Zn. In crystals, the enthalpies of making Li₂O₂, SrO₂ and BaO₂ from their metals' oxides and O₂ were compared with measured ones, at 298 K and with r²SCAN's harmonic modes. HSE06's were too high by 0.29 eV for each added O (a root mean square; 49% of their size), which misses our bar of 0.2 eV, DD-PBE0's by 49%, HISS's by 41% and r²SCAN's by 27%. HSE06's changes between metals were off by 17% of the measured changes, within our bar of 50%. In crystalline β-Ga₂O₃ a spin resonance is put down to a hole that traps itself on one O, though that is disputed. r²SCAN's search found none there, which is a miss. HSE06's direct relaxation was added after that, and so doesn't count, but traps one, with its level 0.14 eV (3% of the gap) over the valence edge. HSE06's gap of amorphous InGaZnO₄ is 21% under measured ones, and DD-PBE0's and HISS's are 8 to 9% over."], "members": [{"member": "cell 1, site 142", "HSE06, relaxed": 1.68}, {"member": "cell 2, site 139", "HSE06, relaxed": 1.68}, {"member": "cell 3, site 84", "r²SCAN": 0.97, "HSE06": 1.53, "DD-PBE0": 1.86, "HISS": 2.0, "HSE06, relaxed": 1.35}, {"member": "cell 4, site 127", "r²SCAN": 1.11, "HSE06": 1.72, "DD-PBE0": 2.05, "HISS": 2.38, "HSE06, relaxed": 1.62}, {"member": "cell 5, site 114", "HSE06, relaxed": 2.01}, {"member": "cell 6, site 82", "r²SCAN": 1.26, "HSE06": 1.65, "DD-PBE0": 1.96, "HISS": 2.12, "HSE06, relaxed": 1.66}, {"member": "cell 7, site 120", "r²SCAN": 0.64, "HSE06": 1.06, "DD-PBE0": 1.37, "HISS": 1.48, "HSE06, relaxed": 1.06}], "agreement": {"margin": 0.05, "all methods": {"on_each_member's_sign": {"agree": 4, "disagree": 0}, "on_each_pair's_order": {"agree": 5, "disagree": 1}}, "r²SCAN against HSE06, relaxed": {"on_each_member's_sign": {"agree": 4, "disagree": 0}, "on_each_pair's_order": {"agree": 5, "disagree": 0, "too_close_to_tell": 1}, "mean_difference": -0.427, "mean_absolute_difference_as_percent_of_the_mean_size": 30.1, "mean_absolute_difference_in_changes_between_members_as_percent_of_their_mean_size": 19.8}, "HSE06 against HSE06, relaxed": {"on_each_member's_sign": {"agree": 4, "disagree": 0}, "on_each_pair's_order": {"agree": 5, "disagree": 0, "too_close_to_tell": 1}, "mean_difference": 0.0675, "mean_absolute_difference_as_percent_of_the_mean_size": 5.1, "mean_absolute_difference_in_changes_between_members_as_percent_of_their_mean_size": 32.4}, "DD-PBE0 against HSE06, relaxed": {"on_each_member's_sign": {"agree": 4, "disagree": 0}, "on_each_pair's_order": {"agree": 5, "disagree": 0, "too_close_to_tell": 1}, "mean_difference": 0.387, "mean_absolute_difference_as_percent_of_the_mean_size": 27.2, "mean_absolute_difference_in_changes_between_members_as_percent_of_their_mean_size": 36.2}, "HISS against HSE06, relaxed": {"on_each_member's_sign": {"agree": 4, "disagree": 0}, "on_each_pair's_order": {"agree": 5, "disagree": 0, "too_close_to_tell": 1}, "mean_difference": 0.573, "mean_absolute_difference_as_percent_of_the_mean_size": 40.2, "mean_absolute_difference_in_changes_between_members_as_percent_of_their_mean_size": 58.5}}}]}